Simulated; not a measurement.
{"formula": "La2AuAl3", "space_group": "P6_3/mmc", "property": "Bader charges", "method": {"name": "r²SCAN, with Bader's analysis of the density", "program": "our DFT code", "known_error": "In our tests on over 100 crystals, our DFT code's and VASP's mean charges of an element differed by 0.01 e in the median, and by about 0.3 e at most, in perchlorates, where our DFT code's match a calculation with all the electrons."}, "notes": ["A Bader charge is not an oxidation state: in a salt it's usually smaller, and in an alloy it also counts how the atoms share the space.", "Our own script averages the atoms' charges, and gives any maximum of the density on a bond between two like atoms of a non-metal or metalloid to those atoms.", "Electrons between the atoms, as in an electride, count as an atom's unless the density has a maximum there.", "The values leave out spin–orbit coupling."], "structure": {"cell": {"a": 5.851, "c": 8.865}, "sites": [["La", "4f", "1/3", "2/3", 0.0794], ["Au", "2a", 0, 0, 0], ["Al", "6h", 0.8339, 0.6678, 0.25]], "relaxed_in": "r²SCAN", "starting_structure": "a calculated one from the Alexandria database"}, "values": {"mean_charges_e": {"La": 1.06, "Au": -2.23, "Al": 0.04}, "mean_basin_volumes_Å3": {"La": 23.1, "Au": 30.6, "Al": 18.2}}, "ground_state": {"method": "r²SCAN", "program": "our DFT code", "energy_above_hull_meV_per_atom": 38, "magnetic_order": "none"}, "run_times": {"this_property": ["Our DFT code, r²SCAN single point with Bader charges (12 atoms, 486 k-points): 33 s on 4 vCPUs (AMD EPYC)."]}}